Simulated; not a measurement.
{"formula": "MgNiO2", "space_group": "I4_1/amd", "property": "quasiparticle band gap", "method": {"name": "G₀W₀ from r²SCAN, without phonons or spin–orbit coupling, but for the values that name the coupling", "program": "VASP 6.6.1", "known_error": "In our tests on 16 magnetic insulators of 3d metals, G₀W₀ from r²SCAN missed the measured gap, mostly an optical one, by 0.35 eV on average and by 1.1 at worst, and was usually too narrow."}, "notes": ["The d orbitals of Ni are filled as in the ground state, but neither r²SCAN nor G₀W₀ has a U.", "Whether the gap is direct is judged in the zone of the magnetic cell, which is twice as large as the crystal's primitive cell and folds its bands.", "Excitations within a partly filled d shell can absorb light far below this gap.", "VASP gives the quasiparticle levels, in the ground state's magnetic order, and our own scripts extrapolate them in k-points and basis and interpolate them between k-points.", "The remaining notes are on the crystal's structure and ground state.", "r²SCAN+U can choose the wrong magnetic order, or give one to a crystal that really has none."], "structure": {"origin_choice": 2, "cell": {"a": 4.191, "c": 8.371}, "sites": [["Mg", "4a", 0, 0.75, 0.125], ["Ni", "4b", 0, 0.25, 0.375], ["O", "8e", 0, 0.25, 0.1244]], "relaxed_in": "r²SCAN+U (U = 2.4 eV on Ni)", "starting_structure": "a calculated one from the Alexandria database"}, "values": {"band_gap_eV": 4.41, "gap_type": "indirect", "least_direct_gap_eV": 4.57, "numerical_error_eV": 0.12, "band_gap_with_spin_orbit_eV": 4.39, "band_gap_in_r²SCAN_eV": 2.69, "quasiparticle_weight_at_valence_top": 0.67, "quasiparticle_weight_at_conduction_bottom": 0.67}, "ground_state": {"method": "r²SCAN+U", "program": "our DFT code", "energy_above_hull_meV_per_atom": 0, "band_gap_eV": 3.85, "magnetic_order": "antiferromagnetic"}, "notes_on_the_results": {"notes": ["By their charge within the atoms' spheres, at the nearest k-points that were calculated, the states at the top are 74% Ni d and 18% O p, and those at the bottom 76% Ni d. In these runs r²SCAN's own gap is 2.69 eV, and these two states lie 2.73 eV apart in it. The electrons' permittivity ε∞, in the RPA on r²SCAN's orbitals, is 4.5 on the finest mesh, and 4.0 on the one before. The quasiparticles' weights Z are 0.67 at the top and 0.67 at the bottom.", "Convergence: meshes of 4 and 16 k-points, with the screening and the empty bands cut off at 100 eV, put the two edge states 4.73 eV apart. Extrapolating the mesh changes that by +0.02 eV, and extrapolating the basis by −0.34 eV. These steps are numerical, and only their sum is G₀W₀'s gap. The basis's effect was found on a coarse mesh, with cutoffs of up to 370 eV, and carried to these states by a fit on their orbitals. The gap's numerical error is about ±0.12 eV, mostly from the basis.", "With spin–orbit coupling and the spins along c, the gap is 4.39 eV. The shifts are those of like states in self-consistent r²SCAN+U, at the edges' k-points and others near them in energy. That run has a U of 4 eV, starts from the collinear filling of the d orbitals, and tries no other."]}, "run_times": {"this_property": ["Our DFT code, r²SCAN+U single point with band energies (16 atoms, 300 k-points, bands at 2 k-points, spin-polarised): 12 s on 16 vCPUs (AMD EPYC)."]}}